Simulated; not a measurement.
{"formula": "Sr3InO", "space_group": "C2/c", "property": "orbital make-up of the electronic states", "method": {"name": "r²SCAN+rVV10, with Löwdin's projections of the states", "program": "our DFT code", "known_error": "In our tests on 61 crystals, our DFT code and VASP agreed within 0.05 eV on a centre and 1 point on a share nine times in ten, but another choice of orbitals often changes a share by 10 to 60% of itself, and typically moves a centre by 0.1 eV, or by 0.3 for an early metal's d and 0.7 for a metal's p."}, "notes": ["Our DFT code projects the states on free atoms' orbitals, made orthogonal by Löwdin's method, and our own script averages over energy, so counts and shares are approximate.", "A shell's centre is the mean energy of the middle 80% of its filled states, over all its element's atoms, and its marks are the means around their 10% and 90% points. Its count includes its share of the bonds, so a formally empty shell has one too.", "What a shell has below the lowest energy that is counted, as in the 2s bands of N, O and F, is left out, so its count can be short.", "Energies are from the Fermi level, and states are counted down to −12 eV, or −17 for In 5s. A shell may have gaps between its marks, so its centre is a mean and needn't be a level. Weight in a distant band can pull a mark far out, and the centre too.", "Densities of states are of both spins, and are converged to about 5%, except beside narrow peaks and in dips. Those at the Fermi level are averaged over about 0.1 eV, so beside a steep edge they take in its tail.", "The rest of the states lies in shells that aren't named, such as most elements' outer s, or in no orbital, as between the atoms. Most metals' empty p shells aren't projected on, so their neighbours' counts and shares take in part of that weight.", "The empty d shell of Sr is projected on for the shares, and not for the counts.", "The d shell of Sr is wide enough to take in part of the neighbours' states, so its weight at the Fermi level can be too high.", "These states are calculated without spin–orbit coupling, which would split In 5p."], "structure": {"cell": {"a": 7.365, "b": 12.674, "c": 6.996, "beta": 102.85}, "sites": [["Sr", "4e", 0, 0.2375, 0.25], ["Sr", "8f", 0.2179, 0.0382, 0.0039], ["In", "4e", 0, 0.7325, 0.25], ["O", "4e", 0, 0.0496, 0.25]], "relaxed_in": "r²SCAN+rVV10", "starting_structure": "a calculated one from the Alexandria database"}, "values": {"filled_shells": {"In 5s": {"electrons_per_atom": 1.7, "centre_eV": -4.97, "lower_mark_eV": -5.5, "upper_mark_eV": -3.3}, "In 5p": {"electrons_per_atom": 3.3, "centre_eV": -0.74, "lower_mark_eV": -1.7, "upper_mark_eV": -0.2}, "O 2p": {"electrons_per_atom": 5.4, "centre_eV": -4.01, "lower_mark_eV": -4.3, "upper_mark_eV": -3.7}}, "states_at_the_fermi_level_per_eV_per_atom": 0.35, "mean_states_per_eV_per_atom_in_ranges_from_the_fermi_level": {"−1.5 to 0 eV": 0.57, "−0.3 to 0 eV": 0.65, "0 to 0.3 eV": 0.31, "0 to 1.5 eV": 0.45}, "shares_at_the_fermi_level_percent": {"In 5p": 49, "Sr 4d": 42, "O 2p": 1, "In 5s": 1, "the rest": 7}, "states_at_the_fermi_level_per_eV_per_atom_of_its_element": {"Sr 4d": 0.24, "In 5s": 0.017, "In 5p": 0.85, "O 2p": 0.019}}, "ground_state": {"method": "r²SCAN+rVV10", "program": "our DFT code", "energy_above_hull_meV_per_atom": 114, "magnetic_order": "none"}, "notes_on_the_results": {"notes": ["Within 1.5 eV of the Fermi level the density of states, per eV and atom and averaged over about 0.1 eV, is highest (0.87) at −0.25 eV. It stays above half of that from −0.78 to −0.08 eV. Within 1.5 eV of the Fermi level it is lowest (0.29) at +0.10 eV.", "The remaining notes are on the crystal's structure and ground state.", "The crystal lies 114 meV per atom above another structure of this formula, one from OQMD in space group Pm-3m."]}, "run_times": {"this_property": ["Our DFT code, r²SCAN+rVV10 single point with density of states, 2 runs (10 atoms, 180 k-points, 1,210-point k-mesh for the density of states): 47 to 56 s each on 16 vCPUs (AMD EPYC).", "Of these, the runs added for the analysis of the shells (methods run: r²SCAN+rVV10) used 13 vCPU-minutes.", "Of these, the runs added for the analysis of the Fermi level (methods run: r²SCAN+rVV10) used 15 vCPU-minutes.", "A calculation may also rest on runs that weren't added for it."]}}